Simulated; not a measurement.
{"formula": "Co2MnSe6", "space_group": "C2/m", "property": "Bader charges", "method": {"name": "r²SCAN+rVV10, with Bader's analysis of the density", "program": "our DFT code", "known_error": "In our tests on over 100 crystals, our DFT code's and VASP's mean charges of an element differed by 0.01 e in the median, and by about 0.3 e at most, in perchlorates, where our DFT code's match a calculation with all the electrons."}, "notes": ["Sites are numbered by element in the order of the structure's list, and are given only where an element's atoms differ by 0.05 e or more.", "A Bader charge is not an oxidation state: in a salt it's usually smaller, and in an alloy it also counts how the atoms share the space.", "Our own script averages the atoms' charges, and gives any maximum of the density on a bond between two like atoms of a non-metal or metalloid to those atoms.", "Electrons between the atoms, as in an electride, count as an atom's unless the density has a maximum there.", "The remaining notes are on the crystal's structure and ground state.", "Without a U, r²SCAN+rVV10 can turn an insulating sulfide or selenide with moments into a metal, as r²SCAN did GaV₄S₈ in our tests, though most such metals had no gap in HSE06 either.", "r²SCAN+rVV10 can give a metal moments that are too large, or that the real one lacks, and can choose the wrong order."], "caution": "The crystal's structure or ground state is in some doubt; see the notes after the results.", "structure": {"cell": {"a": 11.707, "b": 3.422, "c": 9.711, "beta": 116.36}, "sites": [["Co", "4i", 0.3402, 0, 0.6726], ["Mn", "2a", 0, 0, 0], ["Se", "4i", 0.0062, 0, 0.2562], ["Se", "4i", 0.3167, 0, 0.4191], ["Se", "4i", 0.3336, 0, 0.9124]], "relaxed_in": "r²SCAN+rVV10", "starting_structure": "a calculated one from the Alexandria database"}, "values": {"mean_charges_e": {"Co": 0.54, "Mn": 1.09, "Se": -0.36}, "charges_of_unlike_sites_e": {"Se1": -0.37, "Se2": -0.26, "Se3": -0.46}, "mean_basin_volumes_Å3": {"Co": 10.0, "Mn": 9.9, "Se": 24.1}}, "ground_state": {"method": "r²SCAN+rVV10", "program": "our DFT code", "energy_above_hull_meV_per_atom": 58, "magnetic_order": "antiferromagnetic", "kind_of_order_is_decided_in_this_method": false}, "notes_on_the_results": {"notes": ["The remaining notes are on the crystal's structure and ground state.", "The magnetic order is undecided, since the lowest states are too close to rank with confidence.", "A non-collinear magnetic order, of which none was calculated, is likely to be lower.", "In its magnetic order, a distortion shifts atoms by up to 0.03 Å, which is averaged out in the structure that is given."]}, "run_times": {"this_property": ["Our DFT code, r²SCAN+rVV10 single point with Bader charges (36 atoms, 200 k-points, spin-polarised): 5.3 min on 32 vCPUs (AMD EPYC)."]}}